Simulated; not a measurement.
{"subject": "cubic SrTiO₃ with Ge on 6.25% of the Ti sites (1.0×10²¹ cm⁻³)", "series": ["Dopants on 6.25% of the Ti sites of cubic SrTiO₃ (1.0×10²¹ cm⁻³)", "Ge on Ti in cubic SrTiO₃"], "host": {"name": "cubic SrTiO₃", "space_group": "Pm-3m", "conventional_vectors_ang": {"a": [3.907, 0.0, 0.0], "b": [0.0, 3.907, 0.0], "c": [0.0, 0.0, 3.907]}, "about": "Its lattice was relaxed beforehand in our DFT code, with r²SCAN. It's kept cubic, as at room temperature, though its octahedra would turn at 0 K.", "conduction_edge_at": "Γ", "valence_edge_at": "R"}, "cell": {"about": "One neutral dopant in a periodic cell with the undoped lattice, so the dopants form an ordered array, all of them substitutional, with no pairs, clusters or compensating defects. It doesn't show whether so much can be dissolved, or how much of it would be active in a real sample. In particular, one neutral dopant can't form a negative DX centre by taking another's electron.", "formula": "Sr16Ti15O48Ge", "nearest_dopants_apart_ang": 11.1, "vectors_ang": [[0.0, 7.813, 7.813], [7.813, 0.0, 7.813], [7.813, 7.813, 0.0]]}, "structure": {"method": "r²SCAN in VASP 6.6.1 (our patched build), on a k-mesh of 3×3×3, through Γ, with our own optimiser. PBEsol first relaxed 6 starts with no symmetry in a cell of 80 atoms: the dopant on its site, with its neighbours moved out or in, with a bond broken in either of two ways, and shaken. r²SCAN then relaxed the lowest few there, each with the symmetry that it nearly had, and the best once more with no symmetry and a bond stretched. A form with less symmetry is taken only if it's lower by about 0.03 eV. In r²SCAN, a dopant whose valence differs from the replaced atom's began with a moment, and unless one is given lost it, or was lower without it. A hybrid's own relaxation, which wasn't run, might trap a carrier that this leaves free.", "site": "Ti site, beside 6 O", "point_group": "m-3m", "keeps_the_site's_symmetry": true, "dopant's_move_ang": 0.0, "bonds_ang": ["O 1.910", "O 1.910", "O 1.910", "O 1.910", "O 1.910", "O 1.910"], "the_replaced_atom's_bonds_ang": ["O 1.953", "O 1.953", "O 1.953", "O 1.953", "O 1.953", "O 1.953"], "atoms_near_the_dopant_ang": ["Ge 0.000 0.000 0.000", "O -1.910 0.000 0.000", "O 0.000 -1.910 0.000", "O 0.000 0.000 -1.910", "O 0.000 0.000 1.910", "O 0.000 1.910 0.000", "O 1.910 0.000 0.000", "Sr -1.949 -1.949 -1.949", "Sr 1.949 1.949 -1.949", "Sr 1.949 -1.949 1.949", "Sr 1.949 1.949 1.949", "Sr -1.949 -1.949 1.949", "Sr -1.949 1.949 -1.949", "Sr -1.949 1.949 1.949", "Sr 1.949 -1.949 -1.949", "Ti 0.000 0.000 3.885", "Ti 0.000 3.885 0.000", "Ti -3.885 0.000 0.000", "Ti 3.885 0.000 0.000", "Ti 0.000 -3.885 0.000", "Ti 0.000 0.000 -3.885"]}, "lattice_strain": {"method": "r²SCAN in VASP 6.6.1 (our patched build): the doped cell's stress, less the undoped cell's and corrected for the plane waves' cutoff and the forces left on its atoms, over the host's stiffness. This is the strain that would free the cell, to first order, averaged over the dopant's orientations. It includes the free carriers' own effect. The bands below are at the undoped lattice, and the gap's further change is the undoped host's under this strain, in r²SCAN.", "known_error": "Against measured lattices, for 17 dopants in Si, Ge, diamond, GaAs, GaSb and two oxides, the median error in the strain over the dopants' density was 0.25 Å³, or 9%, with every sign right, which passed our check. In those oxides, Nb's in SrTiO₃ was 1% too large, and Sn's in In₂O₃ 37% too small. It has no layered host.", "mean_linear_strain_percent": -0.175, "linear_strain_over_the_dopants'_density_ang3": -1.66, "gap's_further_change_eV": 0.012}, "bands": {"method": "Each method is a self-consistent run in VASP 6.6.1 (our patched build) on the structure above, with a Gaussian smearing of 0.08 eV and no spin–orbit coupling. Our own script unfolds its orbitals by projecting them on the host's Bloch states. A doped cell's band edge is where most of the weight of the host's edge state has gone, so the dopant's own states may lie in the gap beyond it. Where the dopant splits degenerate states, an edge or valley is the mean of those that fold onto one k-point of the cell. Changes are from the same cell with no dopant, and an edge's own shift is against the mean potential at the cores of the host's atoms beyond the dopant's neighbours. A share on an atom is that of the weight within all the atoms' spheres. Carriers count as free where over half of their orbital (or 35%, if that gives a whole number of them) lies on the host's few states nearest the edge, or nearly all on its nearest dozen, and the edge itself holds some. Two filled orbitals that share one such state evenly count as one. The plane waves reach 430 eV, with the PAW files Ge_d_GW, O_GW, Sr_sv and Ti_sv. The array folds host states near the conduction edge onto each other, and the dopant's self-consistent potential mixes them. The scattering potential is the root-mean-square matrix element between those that first become nearly level, about 0.09 eV from the edge and 0.80 Å⁻¹ apart, times the cell's volume. Where a second band is nearly level at the same wavevector, the mean includes the element with it too, which may be zero by symmetry. In the Born approximation the rate of scattering between them goes as its square. It isn't a mobility, and says nothing of scattering between other states. It's left out where the dopant mixes them strongly with further levels.", "known_error": "For 11 isovalent dopants in tetrahedral hosts and In₂O₃, HSE06's change of gap, with the lattice free, always had the measured sign, and a median error of 0.02 eV, or 18% (15 to 34% in the meta-GGAs). It missed our check on the differences between one host's dopants. In our tests on F in ZnO and Al in Si, a cutoff of 620 eV with finer grids moved the meta-GGAs' change of gap, Fermi level and mass by at most 1%. For Al in 54 atoms of Si, a finer k-mesh moved HSE06's by 3%, 1% and under 1%. The array's shape matters. For 147 dopants in two shapes of cell, scaled to one concentration, r²SCAN's change of gap differed by a median of 0.012 eV (28% of it), and for one in ten by over 0.04 eV, or more than its own size.", "HSE06, a screened hybrid": {"k_mesh": "2×2×2, through Γ", "spin": "It was run without spin.", "outcome": "It gives no free carriers.", "undoped_gap_eV": 3.306, "gap_change_eV": 0.039, "conduction_edge": {"shift_eV": 0.049, "weight_kept_percent": 83, "on_the_dopant_percent": 0.0, "split_between": [{"shift_eV": 0.049, "weight_percent": 83}, {"shift_eV": 0.303, "weight_percent": 12}]}, "valence_edge": {"shift_eV": 0.01, "weight_kept_percent": 100, "on_the_dopant_percent": 0.0}, "gap_between_the_cell's_filled_and_empty_bands_at_the_k_points_run_eV": 3.345, "conduction_band_at_the_level_that_one_electron_for_each_dopant_would_reach": {"slope_over_the_undoped_band's": 0.97, "at_each_pair_of_k_points": [0.84, 1.0, 1.0, 1.0], "with_only_the_seven_nearest_put_down_to_the_array": 0.97, "with_the_array's_own_slowing": 0.95, "weight_kept_percent": 77, "on_the_dopant_percent": 0.1, "on_the_replaced_atom_when_undoped_percent": 6.1}, "scattering_potential_for_electrons_eV_ang3": 85.0}, "r²SCAN, a meta-GGA": {"k_mesh": "6×6×6, through Γ", "spin": "It was run without spin.", "outcome": "It gives no free carriers.", "undoped_gap_eV": 2.279, "gap_change_eV": 0.03, "conduction_edge": {"shift_eV": 0.044, "weight_kept_percent": 82, "on_the_dopant_percent": 0.0, "split_between": [{"shift_eV": 0.044, "weight_percent": 82}, {"shift_eV": 0.265, "weight_percent": 12}]}, "valence_edge": {"shift_eV": 0.013, "weight_kept_percent": 100, "on_the_dopant_percent": 0.0}, "gap_between_the_cell's_filled_and_empty_bands_at_the_k_points_run_eV": 2.309, "conduction_band_at_the_level_that_one_electron_for_each_dopant_would_reach": {"slope_over_the_undoped_band's": 0.97, "at_each_pair_of_k_points": [0.84, 1.0, 1.0, 1.0], "with_only_the_seven_nearest_put_down_to_the_array": 0.97, "with_the_array's_own_slowing": 0.95, "weight_kept_percent": 76, "on_the_dopant_percent": 0.1, "on_the_replaced_atom_when_undoped_percent": 6.1}, "scattering_potential_for_electrons_eV_ang3": 75.0}, "TASK, a meta-GGA made for band gaps": {"k_mesh": "6×6×6, through Γ", "spin": "It was run without spin.", "outcome": "It gives no free carriers.", "undoped_gap_eV": 2.707, "gap_change_eV": 0.021, "conduction_edge": {"shift_eV": 0.033, "weight_kept_percent": 79, "on_the_dopant_percent": 0.0, "split_between": [{"shift_eV": 0.033, "weight_percent": 79}, {"shift_eV": 0.243, "weight_percent": 15}]}, "valence_edge": {"shift_eV": 0.012, "weight_kept_percent": 100, "on_the_dopant_percent": 0.0}, "gap_between_the_cell's_filled_and_empty_bands_at_the_k_points_run_eV": 2.725, "conduction_band_at_the_level_that_one_electron_for_each_dopant_would_reach": {"slope_over_the_undoped_band's": 1.0, "at_each_pair_of_k_points": [1.0, 1.0, 1.0], "with_only_the_seven_nearest_put_down_to_the_array": 0.99, "with_the_array's_own_slowing": 0.98, "weight_kept_percent": 75, "on_the_dopant_percent": 0.0, "on_the_replaced_atom_when_undoped_percent": 6.0}, "scattering_potential_for_electrons_eV_ang3": 77.0}, "LAK, a meta-GGA made for gaps and bonding": {"k_mesh": "6×6×6, through Γ", "spin": "It was run without spin.", "outcome": "It gives no free carriers.", "undoped_gap_eV": 2.494, "gap_change_eV": 0.027, "conduction_edge": {"shift_eV": 0.042, "weight_kept_percent": 83, "on_the_dopant_percent": 0.0, "split_between": [{"shift_eV": 0.042, "weight_percent": 83}, {"shift_eV": 0.256, "weight_percent": 11}]}, "valence_edge": {"shift_eV": 0.015, "weight_kept_percent": 100, "on_the_dopant_percent": 0.0}, "gap_between_the_cell's_filled_and_empty_bands_at_the_k_points_run_eV": 2.52, "conduction_band_at_the_level_that_one_electron_for_each_dopant_would_reach": {"slope_over_the_undoped_band's": 0.97, "at_each_pair_of_k_points": [0.84, 0.99, 0.99, 0.99], "with_only_the_seven_nearest_put_down_to_the_array": 0.96, "with_the_array's_own_slowing": 0.95, "weight_kept_percent": 77, "on_the_dopant_percent": 0.1, "on_the_replaced_atom_when_undoped_percent": 6.1}, "scattering_potential_for_electrons_eV_ang3": 70.0}, "agreement": "The methods agree on the number of free carriers. At the undoped lattice the gap widens in HSE06, r²SCAN, TASK and LAK."}, "run_times": ["PBEsol relaxation of a doped cell in VASP, 6 runs (80 atoms): 581 to 1,442 s each on 8 vCPUs (AMD EPYC).", "r²SCAN relaxation of a doped cell in VASP (80 atoms): 843 s on 16 vCPUs (Intel Xeon).", "r²SCAN relaxation of a doped cell in VASP (80 atoms): 4,458 s on 32 vCPUs (AMD EPYC).", "r²SCAN stress of the doped cell in VASP (80 atoms): 1,508 s on 32 vCPUs (AMD EPYC).", "r²SCAN stress of the undoped cell in VASP (80 atoms): 1,286 s on 32 vCPUs (AMD EPYC).", "r²SCAN bands of the doped cell in VASP (80 atoms): 960 s on 32 vCPUs (AMD EPYC).", "r²SCAN bands of the undoped cell in VASP (80 atoms): 695 s on 32 vCPUs (AMD EPYC).", "TASK bands of the doped cell in VASP (80 atoms): 1,676 s on 32 vCPUs (AMD EPYC).", "TASK bands of the undoped cell in VASP (80 atoms): 1,466 s on 32 vCPUs (Intel Xeon).", "LAK bands of the doped cell in VASP (80 atoms): 870 s on 32 vCPUs (AMD EPYC).", "LAK bands of the undoped cell in VASP (80 atoms): 1,266 s on 32 vCPUs (AMD EPYC).", "HSE06 bands of the doped cell in VASP (80 atoms): 10,449 s on 32 vCPUs (AMD EPYC).", "HSE06 bands of the undoped cell in VASP (80 atoms): 11,108 s on 32 vCPUs (AMD EPYC)."]}